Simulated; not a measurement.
{"series": "Zr adatoms on faces of Ru", "what_changes": "the face", "about": "These values are gathered from the members' own records, and the series may have further members that aren't given here. A pair of members is compared in the methods that have both. The methods disagree on it if two put it in opposite orders, each by more than any stated margin, and it's otherwise too close to tell if one is within that margin. Signs are counted likewise. A percentage is null where the mean size is within the margin. Agreement between methods doesn't show that they're right.", "quantities": [{"quantity": "barrier for hopping, in the easiest direction, in eV", "methods_and_checks": ["Plane-wave PAW in the DFT code. Sites and paths were searched on a learned potential that was corrected to each member's first method, and were converged in every semilocal one, while any hybrid's values are single points. A barrier for hopping is the highest saddle on the lowest route that was found from the adatom's lowest site to a copy of it, less that site's energy. On flat faces, mostly of metals, r²SCAN+rVV10's barriers have a median error of 26% against 87 measurements, which misses our mark of 20%."], "members": [{"member": "Ru(0001)", "note": "Its own record lists a doubt.", "r²SCAN+rVV10": 0.398, "PBEsol": 0.386, "RPBE": 0.361}, {"member": "Ru(10-10)", "note": "Its own record lists a doubt.", "PBEsol": 0.058, "r²SCAN+rVV10": 0.08, "RPBE": 0.059}], "agreement": {"margin": 0.02, "all methods": {"on_each_member's_sign": {"agree": 2, "disagree": 0}, "on_each_pair's_order": {"agree": 1, "disagree": 0}}, "PBEsol against r²SCAN+rVV10": {"on_each_member's_sign": {"agree": 2, "disagree": 0}, "on_each_pair's_order": {"agree": 1, "disagree": 0}, "mean_difference": -0.017, "mean_absolute_difference_as_percent_of_the_mean_size": 7.1, "mean_absolute_difference_in_changes_between_members_as_percent_of_their_mean_size": 3.1}, "RPBE against r²SCAN+rVV10": {"on_each_member's_sign": {"agree": 2, "disagree": 0}, "on_each_pair's_order": {"agree": 1, "disagree": 0}, "mean_difference": -0.029, "mean_absolute_difference_as_percent_of_the_mean_size": 12.1, "mean_absolute_difference_in_changes_between_members_as_percent_of_their_mean_size": 5.0}}}, {"quantity": "adsorption energy, in eV", "methods_and_checks": ["Plane-wave PAW in the DFT code. Sites and paths were searched on a learned potential that was corrected to each member's first method, and were converged in every semilocal one, while any hybrid's values are single points. An adsorption energy is from the clean slab and the free atom, and is negative where the atom binds. Against 26 measured adsorption energies of metal atoms, nearly all on metals, r²SCAN+rVV10's median error is 26% (0.53 eV; always guessing the measured median gives 15%), and it binds too strongly in 21. That misses our mark of 10%."], "members": [{"member": "Ru(0001)", "note": "Its own record lists a doubt.", "r²SCAN+rVV10": -7.139, "PBEsol": -7.839, "RPBE": -6.591}, {"member": "Ru(10-10)", "note": "Its own record lists a doubt.", "PBEsol": -8.152, "r²SCAN+rVV10": -7.4, "RPBE": -6.848}], "agreement": {"margin": 0.02, "all methods": {"on_each_member's_sign": {"agree": 2, "disagree": 0}, "on_each_pair's_order": {"agree": 1, "disagree": 0}}, "PBEsol against r²SCAN+rVV10": {"on_each_member's_sign": {"agree": 2, "disagree": 0}, "on_each_pair's_order": {"agree": 1, "disagree": 0}, "mean_difference": -0.726, "mean_absolute_difference_as_percent_of_the_mean_size": 10.0, "mean_absolute_difference_in_changes_between_members_as_percent_of_their_mean_size": 19.9}, "RPBE against r²SCAN+rVV10": {"on_each_member's_sign": {"agree": 2, "disagree": 0}, "on_each_pair's_order": {"agree": 1, "disagree": 0}, "mean_difference": 0.55, "mean_absolute_difference_as_percent_of_the_mean_size": 7.6, "mean_absolute_difference_in_changes_between_members_as_percent_of_their_mean_size": 1.5}}}]}